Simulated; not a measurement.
{"formula": "Cs4CaCd3Cl12", "space_group": "Im-3m", "property": "refractive index and optical absorption", "method": {"name": "r²SCAN+rVV10 by independent particles, moved to HSE06's gap, without excitons, local fields, phonons or spin–orbit coupling", "program": "dft", "known_error": "In our tests on 54 crystals with direct gaps over 1.2 eV, it missed the refractive index measured below the gap by 3% on average, while Abbe numbers were about a quarter too high, and absorption near the edge was often only half the measured."}, "notes": ["The onsets rest on HSE06's gap, which is too narrow in such halides, and leave out excitons, which lower a real edge and so take back part of that error. In our tests on five, that gap lay from 1.5 eV under the measured edge of absorption to 0.3 above it.", "The remaining notes are on the crystal's structure and ground state.", "The gap of a halide in r²SCAN+rVV10 is typically 25 to 35% too narrow, by our tests."], "values": {"refractive_index_at_long_wavelengths": 1.76, "electronic_permittivity": 3.09, "refractive_index_at_589_nm": 1.79, "abbe_number": 37, "onset_of_direct_absorption_at_1_per_μm_eV": 4.69, "onset_above_band_gap_eV": 0.59, "onset_of_direct_absorption_at_10_per_μm_eV": 5.53, "direct_absorption_at_589_nm_per_μm": 0, "efficiency_of_an_ideal_solar_cell_0.5_μm_thick_by_direct_absorption_percent": 0.0}, "structure": {"cell": {"a": 10.507}, "sites": [["Cs", "8c", 0.25, 0.25, 0.25], ["Ca", "2a", 0, 0, 0], ["Cd", "6b", 0, 0.5, 0.5], ["Cl", "12d", 0.25, 0, 0.5], ["Cl", "12e", 0.2542, 0, 0]], "relaxed_in": "r²SCAN+rVV10", "starting_structure": "a calculated one from the Alexandria database"}, "ground_state": {"method": "r²SCAN+rVV10", "program": "dft", "energy_above_hull_meV_per_atom": 0, "magnetic_order": "none"}, "notes_on_the_results": {"notes": ["Every transition is moved up by 0.69 eV, which makes the least direct gap 4.10 eV, as in HSE06. That is also its band gap. The calculated cell is nearly 4 copies of a smaller one, whose bands it folds together, so the least direct gap here may be an indirect gap of that smaller cell.", "The transition across r²SCAN+rVV10's least direct gap, at Γ in this cell's folded zone, is forbidden or nearly so: its Kane energy 2|p|²/m is under 0.01 eV. The first transition at that point whose mean Kane energy is 1 eV or more lies 0.57 eV higher.", "Direct absorption that is under 1 per μm, but can still matter in a thick piece, begins at the least direct gap of 4.10 eV.", "Up to 11 eV, the mean ε₂, smoothed by 0.1 eV, has peaks of 1.4 at 6.1 eV, 4.1 at 8.7 eV, 4.0 at 9.3 eV and 4.0 at 10.2 eV."]}, "run_times": {"this_property": ["HSE06 single point with band energies (20 atoms, 2×2×2 k-mesh, bands at 1 k-point): 13 s on 16 vCPUs (Intel Xeon).", "r²SCAN+rVV10 single point with independent-particle optics (20 atoms, 3×3×3 k-mesh, 202 bands, k·p interpolation between the k-points): 1.8 min on 4 vCPUs (Intel Xeon).", "r²SCAN+rVV10 single point with independent-particle optics (20 atoms, 3×3×3 k-mesh, 1 k-point for the optics, 49 empty bands): 49 s on 4 vCPUs (Intel Xeon).", "Together these used 14 vCPU-minutes."]}}